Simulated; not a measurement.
{"formula": "C30H22Co2N4O10", "space_group": "P-1", "property": "band gap", "method": {"name": "HSE06, without phonons or spin–orbit coupling", "program": "dft", "known_error": "In our tests on 44 magnetic insulators of 3d metals, HSE06 missed the measured gap, mostly an edge of absorption, by 0.7 eV on average, and was usually too wide."}, "notes": ["Excitations within a partly filled d shell can absorb light far below this gap.", "Coordinates of k are in the reciprocal axes of the conventional cell.", "The remaining notes are on the crystal's structure and ground state.", "r²SCAN+rVV10 can choose the wrong magnetic order, or give one to a crystal that really has none."], "values": {"band_gap_eV": 3.45, "gap_type": "indirect, but nearly direct", "valence_top_at": "zone-boundary point k = (0, 0.5, 0)", "conduction_bottom_at": "Γ", "least_direct_gap_eV": 3.47, "least_direct_gap_at": "zone-boundary point k = (0, 0, 0.5)"}, "structure": {"cell": {"a": 7.38, "b": 8.815, "c": 10.623, "alpha": 79.4, "beta": 74.11, "gamma": 76.17}, "sites": [["N", "2i", 0.1324, 0.4488, 0.1939], ["N", "2i", 0.2794, 0.691, 0.0766], ["H", "2i", -0.0034, 0.0983, 0.2671], ["H", "2i", 0.0124, 0.3284, 0.3705], ["H", "2i", 0.1016, 0.1108, 0.0218], ["H", "2i", 0.1663, 1.0077, 0.4938], ["H", "2i", 0.2384, 0.4217, 0.4726], ["H", "2i", 0.2458, 0.3334, 0.8912], ["H", "2i", 0.3298, 0.9027, 0.0968], ["H", "2i", 0.3626, 0.5321, 0.7969], ["H", "2i", 0.4141, 0.5131, 0.4011], ["H", "2i", 0.445, 0.9788, 0.8533], ["H", "2i", 0.4721, 0.7827, 0.7021], ["Co", "2i", 0.1661, 0.6413, 0.2723], ["C", "2i", 0.0545, 0.1975, 0.2076], ["C", "2i", 0.0633, 0.3241, 0.2648], ["C", "2i", 0.116, 0.2028, 0.0712], ["C", "2i", 0.1754, 0.2061, 0.6495], ["C", "2i", 0.194, 0.3289, -0.0026], ["C", "2i", 0.2024, 0.4496, 0.0627], ["C", "2i", 0.2825, 0.5888, 0.9956], ["C", "2i", 0.3125, 1.0059, 0.4969], ["C", "2i", 0.3384, 0.826, 0.0256], ["C", "2i", 0.3484, 0.1054, 0.5709], ["C", "2i", 0.3549, 0.6178, 0.8601], ["C", "2i", 0.4039, 0.8661, 0.8912], ["C", "2i", 0.4156, 0.7585, 0.8075], ["C", "2i", 0.4164, 0.7877, 0.3554], ["C", "2i", 0.4611, 0.9004, 0.4267], ["O", "2i", 0.0989, 0.3379, 0.5929], ["O", "2i", 0.0949, 0.1523, 0.7621], ["O", "2i", 0.2455, 0.8111, 0.3417], ["O", "2i", 0.3154, 0.467, 0.3873], ["O", "2i", 0.4511, 0.3246, 0.6828]], "relaxed_in": "r²SCAN+rVV10", "starting_structure": "a measured one from the Crystallography Open Database"}, "ground_state": {"method": "r²SCAN+rVV10", "program": "dft", "energy_above_hull_meV_per_atom": 189, "band_gap_eV": 1.76, "magnetic_order": "antiferromagnetic"}, "run_times": {"this_property": ["HSE06 single point with band energies (68 atoms, 12 k-points, bands at 6 k-points, spin-polarised): 96 s on 32 vCPUs (AMD EPYC)."]}}